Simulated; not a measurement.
{"formula": "Zn(BF4)2", "space_group": "C2/m", "property": "electric field gradients and quadrupole couplings", "method": {"name": "r²SCAN+rVV10", "program": "dft", "known_error": "In our tests on 74 crystals, 83 quadrupole couplings of various elements lay typically 10% from the measured ones, and within 25% four times in five, though small ones can be far off."}, "notes": ["The gradients are for atoms at rest. Vzz is the tensor's principal value of largest size. A coupling is the size of eQVzz/h, for the isotope's tabulated quadrupole moment Q (Stone, IAEA, INDC(NDS)-0833, 2021). A site's number counts its element's sites in the structure's order.", "The remaining notes are on the crystal's structure and ground state.", "The gap of a halide in r²SCAN+rVV10 is typically 25 to 35% too narrow, by our tests."], "caution": "The crystal's structure or ground state is in some doubt; see the notes after the results.", "values": {"sites": {"Zn": {"Vzz_1e21_V_per_m2": 4.62, "asymmetry": 0.53, "isotope": "67Zn", "quadrupole_coupling_size_MHz": 13.6, "highest_NQR_line_MHz": 3.9}, "B": {"Vzz_1e21_V_per_m2": -0.81, "asymmetry": 0.08, "Vzz_axis": "towards a neighbouring F", "isotope": "11B", "quadrupole_coupling_size_MHz": 0.799, "highest_NQR_line_MHz": 0.4}, "F1": {"Vzz_1e21_V_per_m2": 17.3, "asymmetry": 0.08}, "F2": {"Vzz_1e21_V_per_m2": 15.0, "asymmetry": 0.11}, "F3": {"Vzz_1e21_V_per_m2": 13.0, "asymmetry": 0.57}}}, "structure": {"cell": {"a": 9.294, "b": 5.84, "c": 4.668, "beta": 101.31}, "sites": [["Zn", "2a", 0, 0, 0], ["B", "4i", 0.1982, 0, 0.6658], ["F", "4i", 0.1616, 0, 0.3547], ["F", "4i", 0.3445, 0, 0.7566], ["F", "8j", 0.127, 0.1904, 0.7709]], "relaxed_in": "r²SCAN+rVV10", "starting_structure": "a calculated one from the Alexandria database"}, "ground_state": {"method": "r²SCAN+rVV10", "program": "dft", "energy_above_hull_meV_per_atom": 42, "magnetic_order": "none"}, "notes_on_the_results": {"notes": ["By Löwdin's projections, B's p orbital along the axis of Vzz holds 0.53 electrons, and the two across it 0.51 each on average. These counts move charge from anions to cations, so they compare only between sites with like neighbours, and to about 0.03 electron. In our tests an imbalance of under 0.2 electron followed the gradient poorly.", "The remaining notes are on the crystal's structure and ground state.", "The crystal lies 42 meV per atom above another structure of this formula, one from our own calculations in space group P-3."]}, "run_times": {"this_property": ["r²SCAN+rVV10 single point with electric field gradients (11 atoms, 324 k-points): 6 s on 16 vCPUs (AMD EPYC).", "r²SCAN+rVV10 single point (11 atoms, 324 k-points): 8 s on 16 vCPUs (AMD EPYC).", "Together these used 3.7 vCPU-minutes."]}}